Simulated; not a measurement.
{"formula": "Cr4Ni", "space_group": "Fmmm", "property": "electric field gradients and quadrupole couplings", "method": {"name": "r²SCAN", "program": "our DFT code", "known_error": "In our tests on 74 crystals, none a known magnet or with a U, 83 quadrupole couplings lay typically 10% from the measured ones, but small ones can be far off, and in four salts with nearly degenerate d orbitals Fe's Mössbauer splittings were mostly 1.6 to 3 times too large."}, "notes": ["The gradients are for atoms at rest. Vzz is the tensor's principal value of largest size. A coupling is the size of eQVzz/h, for the isotope's tabulated quadrupole moment Q (Stone, IAEA, INDC(NDS)-0833, 2021). A site's number counts its element's sites in the structure's order.", "The gradient at Ni is less sure than the known error says. In our repeats of gradients over 0.3 × 10²¹ V/m² that passed our other checks, our DFT code's and VASP's sizes differed by over a quarter at 17 of 48 sites of Ni and 12 of 44 of Ir, against 4% of all others.", "The gradients are those of the magnetic state, whose order, uneven filling of the orbitals or slight distortion can give a site a gradient or an asymmetry that the structure's symmetry forbids. Where it makes a site's atoms differ, the largest is given. An NQR line leaves out the hyperfine field of that order, which would split it.", "The remaining notes are on the crystal's structure and ground state.", "r²SCAN puts the magnetic metals Cr, Fe and Co too low in energy beside many of their compounds, so one that has been made can seem unstable, most of all where that element is among its competing phases.", "r²SCAN can give a metal moments that are too large, or that the real one lacks, and can choose the wrong order.", "r²SCAN's large moments on Cr made several metals' volumes over 5% too large in our tests."], "caution": "Some of these results are doubtful; see the notes after them.", "values": {"sites": {"Cr1": {"Vzz_1e21_V_per_m2": -0.82, "asymmetry": 0.52, "Vzz_axis": "along c", "isotope": "53Cr", "quadrupole_coupling_size_MHz": 2.97, "highest_NQR_line_MHz": 1.55}, "Cr2": {"Vzz_1e21_V_per_m2": 0.96, "asymmetry": 0.18, "Vzz_axis": "along b", "isotope": "53Cr", "quadrupole_coupling_size_MHz": 3.49, "highest_NQR_line_MHz": 1.75}, "Ni": {"Vzz_1e21_V_per_m2": 1.91, "asymmetry": 0.46, "isotope": "61Ni", "quadrupole_coupling_size_MHz": 7.48, "highest_NQR_line_MHz": 3.87}}}, "structure": {"cell": {"a": 3.01, "b": 4.059, "c": 20.383}, "sites": [["Cr", "8i", 0, 0, 0.1984], ["Cr", "8i", 0, 0, 0.4042], ["Ni", "4a", 0, 0, 0]], "relaxed_in": "r²SCAN", "starting_structure": "a calculated one from the Alexandria database"}, "ground_state": {"method": "r²SCAN", "program": "our DFT code", "energy_above_hull_meV_per_atom": 57, "magnetic_order": "antiferromagnetic"}, "notes_on_the_results": {"notes": ["By Löwdin's projections, Cr1's d orbitals hold 5.08 electrons, and dxy + dx²−y² − (dxz + dyz)/2 − dz² is −0.01, with z along the axis of Vzz; Cr2's d orbitals hold 5.10 electrons, and dxy + dx²−y² − (dxz + dyz)/2 − dz² is −0.01, with z along the axis of Vzz. These counts move charge from anions to cations, so they compare only between sites with like neighbours, and to about 0.03 electron. A positive imbalance makes Vzz more positive, but uneven p orbitals, which aren't counted, often outweigh it.", "At Ni, a coarser mesh of k-points may change the gradient by up to a quarter, or by 0.04 × 10²¹ V/m² where it is small."]}, "run_times": {"this_property": ["Our DFT code, r²SCAN single point with electric field gradients, 2 runs (10 atoms, spin-polarised): 72 s (1,536 k-points) and 2.5 min (3,240 k-points) on 16 vCPUs (Intel Xeon).", "Our DFT code, r²SCAN single point (10 atoms, 720 k-points, spin-polarised): 26 s on 16 vCPUs (AMD EPYC).", "Together these used 66 vCPU-minutes."]}}